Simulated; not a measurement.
{"formula": "Sr5MgIn4", "space_group": "P4/mmm", "property": "electric field gradients and quadrupole couplings", "method": {"name": "r²SCAN", "program": "dft", "known_error": "In our tests on 74 crystals, 83 quadrupole couplings of various elements lay typically 10% from the measured ones, and within 25% four times in five, though small ones can be far off."}, "notes": ["The gradients are for atoms at rest. Vzz is the tensor's principal value of largest size. A coupling is the size of eQVzz/h, for the isotope's tabulated quadrupole moment Q (Stone, IAEA, INDC(NDS)-0833, 2021). A site's number counts its element's sites in the structure's order.", "Spin–orbit coupling is left out, which can move the gradients at and beside In. In our tests it moved some heavy elements' by next to nothing, and Bi's in Bi₂Se₃ by over half."], "caution": "Some of these results are doubtful; see the notes after them.", "structure": {"cell": {"a": 4.081, "c": 20.441}, "sites": [["Sr", "1a", 0, 0, 0], ["Sr", "2g", 0, 0, 0.1967], ["Sr", "2g", 0, 0, 0.3923], ["Mg", "1d", 0.5, 0.5, 0.5], ["In", "2h", 0.5, 0.5, 0.0978], ["In", "2h", 0.5, 0.5, 0.2966]], "relaxed_in": "r²SCAN", "starting_structure": "a calculated one from the Alexandria database"}, "values": {"sites": {"Sr1": {"Vzz_1e21_V_per_m2": null}, "Sr2": {"Vzz_1e21_V_per_m2": 0.25, "asymmetry": 0.0, "isotope": "87Sr", "quadrupole_coupling_size_MHz": 1.82, "highest_NQR_line_MHz": 0.304}, "Sr3": {"Vzz_1e21_V_per_m2": -0.63, "asymmetry": 0.0, "isotope": "87Sr", "quadrupole_coupling_size_MHz": 4.62, "highest_NQR_line_MHz": 0.77}, "Mg": {"Vzz_1e21_V_per_m2": 0.33, "asymmetry": 0.0, "isotope": "25Mg", "quadrupole_coupling_size_MHz": 1.57, "highest_NQR_line_MHz": 0.471}, "In1": {"Vzz_1e21_V_per_m2": 0.77, "asymmetry": 0.0, "Vzz_axis": "along c", "isotope": "115In", "quadrupole_coupling_size_MHz": 14.3, "highest_NQR_line_MHz": 2.38}, "In2": {"Vzz_1e21_V_per_m2": -2.76, "asymmetry": 0.0, "Vzz_axis": "along c", "isotope": "115In", "quadrupole_coupling_size_MHz": 51.6, "highest_NQR_line_MHz": 8.59}}}, "ground_state": {"method": "r²SCAN", "program": "dft", "energy_above_hull_meV_per_atom": 38, "magnetic_order": "none"}, "notes_on_the_results": {"notes": ["In 10²¹ V/m², Vzz comes out as +0.21 (asymmetry 0.00) at Sr1. That isn't given as a value, since it changes much with the k-points.", "By Löwdin's projections, In1's p orbital along the axis of Vzz holds 0.69 electrons, and the two across it 0.71 each on average; In2's p orbital along the axis of Vzz holds 0.81 electrons, and the two across it 0.71 each on average. These counts move charge from anions to cations, so they compare only between sites with like neighbours, and to about 0.03 electron. In our tests an imbalance of under 0.2 electron followed the gradient poorly.", "At Sr2, Sr3 and Mg, a coarser mesh of k-points may change the gradient by up to a quarter, or by 0.04 × 10²¹ V/m² where it is small."]}, "run_times": {"this_property": ["r²SCAN single point with electric field gradients, 2 runs (10 atoms): 10 s (576 k-points) and 16 s (1,176 k-points) on 16 vCPUs (AMD EPYC).", "r²SCAN single point (10 atoms, 288 k-points): 30 s on 4 vCPUs (AMD EPYC).", "Together these used 8.9 vCPU-minutes."]}}